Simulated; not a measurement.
{"what": "The passage of one Co atom through monolayer 1H-MoSe₂ with two neighbouring empty Se columns.", "series": ["Metals through monolayer 1H-MoSe₂ with two neighbouring empty Se columns (the metal changes)", "Co through openings in monolayer 1H-MoSe₂ (the opening changes)"], "method": "Plane-wave PAW DFT in our DFT code, with a smooth cutoff about 510 eV, Gaussian smearing of 0.01 eV, a dipole correction and a search for lower electronic states at each minimum and top. Structures, and every value that names no other method, are from r²SCAN+rVV10 on Γ alone, at its own lattice constant. The values of HSE06+rVV10, rev-vdW-DF2, RPBE are single points at those structures, and not their own minima or saddles. HSE06's rVV10 has our DFT code's own fitted damping. RPBE has no dispersion. Each value under energies includes the change that r²SCAN+rVV10 gave on a Γ-centred 3×3 k-mesh. The periodic cell is neutral, with one guest, and the sheet free-standing, with no substrate, metal film or field. Energies are static, with no zero-point or thermal terms, and with collinear spin and no spin–orbit coupling.", "search": "The learned potential PET-MAD-S 1.6 proposed the structures: it dropped the atom on up to ten spots of each face (or of one, where they're alike) and put it at 16 random places in the sheet, all within 3.1 Å of the defect's middle, and relaxed 7 ways through, of which 1 had its minima relaxed in DFT. The minima and tops given here were then relaxed in r²SCAN+rVV10, with every atom free and the cell fixed, the tops by a climbing elastic band. The atom was also dropped into the widest channel, and straight over the potential's best landing, in r²SCAN+rVV10 itself. The path is the lowest over all those hops, which may be joined through copies by symmetry. Hops that looked far lower than the highest weren't climbed. No path was tried on which the atom stays behind in place of one of the sheet's, so a lower route may exist.", "lab_check": "The barriers are unchecked, as we found no measured one for a metal's passage through a known opening. Against related measurements, mostly on supported sheets or bulk crystals, r²SCAN+rVV10 missed two of our marks. Taking a top under the free atom's energy plus 0.3 eV as passable, it gave 4 of 5 reported outcomes (3 of them inferred with DFT's help), but not the only one that was blocked, Au at bilayer silica. For K on graphene it gave a binding 46% (0.46 eV) stronger, and a height just over 7% lower, than those on graphite, against marks of 25% and 7%. It met our marks on 6 bond lengths in graphene's holes (1.2% off on average; 4 are EXAFS fits of N-doped carbon powders) and on adatoms' sites and magnetism (5 of 6 right, but not Co's site).", "known_errors": "The search can miss a lower path or minimum. A second one, with other random starts and twice the effort, moved 5 of 58 random cases' barriers by over 0.1 eV: one down by 0.4 eV (53%), and four up by 8 to 14%. Another learned potential led DFT to a barrier over 0.1 eV lower in 2 of 27 (by 4 to 5%), and to such a deeper minimum in 1 of 28 (by 7% of its binding). Cells about twice as large moved 10 barriers by 0.05 eV on average (1.5% of their mean, but 45% of the smallest), and their binding energies by up to 7%, though the cases that depend most on the k-mesh weren't among them. In 4 cases VASP, on the same structures, differed by up to 0.02 eV in the barrier (at most 8%) and up to 0.13 eV in the binding energy (29% of that one).", "definitions": "A minimum counts if the guest has pulled none of the sheet's atoms from its place and lies within 3.9 Å of the defect's axis, or else only where no other was found. A landing is the lowest such one that an atom dropped from that side relaxed into, which can lie within the sheet, or at which the proposed paths stopped at over 2.2 Å from the middle on that side, if the way from there has the same top. A barrier is the path's top over that landing, so it leaves out the energy to get away again afterwards. The binding energy is the free atom's and the empty sheet's, less that of the deepest minimum that counts, which needn't lie on the path. A height is over the sheet's middle plane, as that lies about the atom. The solid metal is hcp Co.", "doubts": ["Some of these results are doubtful; see the notes after them."], "empty_sheet": {"cell": "Mo27Se50", "unstrained_lattice_constant_A": 3.304, "faces_are_alike": true, "widest_straight_channel_radius_to_the_nuclei_A": 2.0, "cell_moment_muB": {"r²SCAN+rVV10": 0.0, "HSE06+rVV10": 0.0, "rev-vdW-DF2": 0.0, "RPBE": 0.0}, "highest_filled_and_lowest_empty_level_from_the_upper_vacuum_eV": {"r²SCAN+rVV10": [-5.41, -4.77], "HSE06+rVV10": [-5.7, -4.52]}, "about": "This is the lowest form that was found from starts near the plain cut. One whose atoms have hopped to other sites could be lower.", "largest_move_as_the_opening_relaxed_A": 1.86}, "free_atom_moment_muB": {"r²SCAN+rVV10": 3.0, "HSE06+rVV10": 3.0, "rev-vdW-DF2": 3.0, "RPBE": 3.0}, "outcome": "In r²SCAN+rVV10 the cell's moment is 1 μB at the upper landing and 3 at the top, so the barrier assumes that the spin changes freely on the way. In r²SCAN+rVV10 the opening holds the atom 2.5 eV more tightly than the perfect sheet does, so getting away costs more than passing.", "energies": {"barrier_from_above_eV": {"r²SCAN+rVV10": 1.12, "HSE06+rVV10": 1.12, "rev-vdW-DF2": 0.99, "RPBE": 0.95}, "binding_energy_eV": {"r²SCAN+rVV10": 4.55, "HSE06+rVV10": 3.68, "rev-vdW-DF2": 4.69, "RPBE": 3.77}, "top_over_the_free_atom_eV": {"r²SCAN+rVV10": -3.37, "HSE06+rVV10": -2.74, "rev-vdW-DF2": -3.47, "RPBE": -2.71}, "top_over_the_deepest_minimum_eV": {"r²SCAN+rVV10": 1.18, "HSE06+rVV10": 0.94, "rev-vdW-DF2": 1.22, "RPBE": 1.07}, "deepest_minimum_over_the_solid_metal_eV": {"r²SCAN+rVV10": 0.35}, "top_over_the_solid_metal_eV": {"r²SCAN+rVV10": 1.53}, "deepest_minimum_over_an_adatom_on_the_perfect_sheet_eV": {"r²SCAN+rVV10": -2.54, "HSE06+rVV10": -2.56, "rev-vdW-DF2": -2.36, "RPBE": -2.19}, "top_over_an_adatom_on_the_perfect_sheet_eV": {"r²SCAN+rVV10": -1.36, "HSE06+rVV10": -1.62, "rev-vdW-DF2": -1.14, "RPBE": -1.13}}, "agreement": {"barrier_from_above": "The 4 functionals span 0.17 eV (15% of r²SCAN+rVV10's value), and agree on the sign.", "binding_energy": "The 4 functionals span 1.01 eV (22% of r²SCAN+rVV10's value), and agree on the sign.", "top_over_the_free_atom": "The 4 functionals span 0.76 eV (23% of r²SCAN+rVV10's value), and agree on the sign."}, "rates": {"about": "log₁₀ of the passages a second of an atom at the upper landing, by Arrhenius's law with an assumed, and not calculated, attempt frequency of 10¹³ per second. It leaves out getting away on the far side, and the atom's leaving by easier ways.", "at_100_C": {"r²SCAN+rVV10": -2.1, "HSE06+rVV10": -2.1, "rev-vdW-DF2": -0.4, "RPBE": 0.2, "spread_in_decades": 2.3}, "at_400_C": {"r²SCAN+rVV10": 4.6, "HSE06+rVV10": 4.6, "rev-vdW-DF2": 5.6, "RPBE": 5.9, "spread_in_decades": 1.3}}, "landing_from_above": {"height_A": 1.28, "nearest_neighbours_A": {"Se": [2.41, 2.47, 2.53], "Mo": [2.44, 2.45, 2.62, 2.95]}, "guest_hirshfeld_moment_muB": 1.69, "guest_bader_charge_e": 0.19, "largest_move_of_a_sheet_atom_A": 0.19, "cell_moment_muB": {"r²SCAN+rVV10": 1.0, "HSE06+rVV10": 1.0, "rev-vdW-DF2": 1.0, "RPBE": 1.0}, "about_the_moments": "On the finer k-mesh r²SCAN+rVV10 gives the cell 3.0 μB, so these moments, and the splitting of any levels, come partly from the coarser one.", "highest_filled_and_lowest_empty_level_from_the_upper_vacuum_eV": {"r²SCAN+rVV10": [-5.12, -4.64], "HSE06+rVV10": [-5.37, -4.53]}}, "deepest_minimum": {"height_A": 1.19, "nearest_neighbours_A": {"Se": [2.42, 2.5, 2.56], "Mo": [2.42, 2.54, 2.58, 2.93]}, "guest_hirshfeld_moment_muB": 1.89, "guest_bader_charge_e": 0.25, "sheet_bonds_opened": ["Mo–Mo from 2.52 to 3.46 Å", "Mo–Mo from 2.70 to 4.32 Å"], "sheet_bonds_made": ["Mo–Mo from 3.89 to 2.36 Å"], "largest_move_of_a_sheet_atom_A": 1.38, "cell_moment_muB": {"r²SCAN+rVV10": 3.0, "HSE06+rVV10": 3.0, "rev-vdW-DF2": 3.0, "RPBE": 3.0}, "highest_filled_and_lowest_empty_level_from_the_upper_vacuum_eV": {"r²SCAN+rVV10": [-5.4, -5.05], "HSE06+rVV10": [-5.68, -4.96]}}, "top_of_the_path": {"height_A": 1.95, "nearest_neighbours_A": {"Mo": [2.36, 2.67], "Se": [2.42, 2.54]}, "guest_hirshfeld_moment_muB": 1.99, "guest_bader_charge_e": 0.35, "sheet_bonds_opened": ["Mo–Se from 2.53 to 3.85 Å"], "sheet_bonds_made": ["Mo–Se from 4.20 to 2.66 Å"], "largest_move_of_a_sheet_atom_A": 1.48, "cell_moment_muB": {"r²SCAN+rVV10": 3.0, "HSE06+rVV10": 3.0, "rev-vdW-DF2": 3.0, "RPBE": 3.0}, "highest_filled_and_lowest_empty_level_from_the_upper_vacuum_eV": {"r²SCAN+rVV10": [-5.26, -4.89], "HSE06+rVV10": [-5.57, -4.7]}, "energy_of_bending_the_sheet_alone_eV": 0.82}, "path": {"about": "From above to below, in r²SCAN+rVV10, without the finer mesh. Energies count from the landing from above, and the images' include the smearing's entropy.", "steps": [{"minimum_eV": 0.0, "height_A": 1.28, "nearest_neighbours_A": {"Se": [2.41, 2.47, 2.53], "Mo": [2.44, 2.45, 2.62, 2.95]}}, {"hop": "climbed", "top_eV": 1.12, "images_height_A": [1.28, 1.38, 1.41, 1.64, 1.95, 1.93, 1.99, 1.88, 1.19], "images_eV": [0.0, 0.46, 0.27, 0.79, 1.12, 0.97, 0.79, 0.95, -0.07], "images_cell_moment_muB": [1.0, 1.0, 3.0, 3.0, 3.0, 3.0, 3.0, 3.0, 3.0], "its_dips_relaxed": [{"minimum_eV": 0.27, "height_A": 1.39, "nearest_neighbours_A": {"Se": [2.43], "Mo": [2.43, 2.48, 2.54]}}, {"minimum_eV": 0.75, "height_A": 1.98, "nearest_neighbours_A": {"Se": [2.47], "Mo": [2.5, 2.5, 2.69]}}]}, {"minimum_eV": -0.07, "height_A": 1.19, "nearest_neighbours_A": {"Se": [2.42, 2.5, 2.56], "Mo": [2.42, 2.54, 2.58, 2.93]}}, {"hop": "climbed", "top_eV": 0.72, "images_height_A": [1.19, 1.02, 0.92, 0.59, 0.0], "images_eV": [-0.07, 0.24, 0.72, 0.57, 0.53], "images_cell_moment_muB": [3.0, 3.0, 3.0, 1.0, 1.0]}, {"minimum_eV": 0.53, "height_A": 0.0, "nearest_neighbours_A": {"Mo": [2.18, 2.4, 2.58], "Se": [2.49, 2.49]}}, {"hop": "a copy of another by symmetry", "top_eV": 0.72, "images_height_A": [-0.0, -0.59, -0.92, -1.02, -1.19], "images_eV": [0.53, 0.57, 0.72, 0.24, -0.07], "images_cell_moment_muB": [1.0, 1.0, 3.0, 3.0, 3.0]}, {"minimum_eV": -0.07, "height_A": -1.19, "nearest_neighbours_A": {"Se": [2.42, 2.5, 2.56], "Mo": [2.42, 2.54, 2.58, 2.93]}}, {"hop": "a copy of another by symmetry", "top_eV": 1.12, "images_height_A": [-1.19, -1.88, -1.99, -1.93, -1.95, -1.64, -1.41, -1.38, -1.28], "images_eV": [-0.07, 0.95, 0.79, 0.97, 1.12, 0.79, 0.27, 0.46, 0.0], "images_cell_moment_muB": [3.0, 3.0, 3.0, 3.0, 3.0, 3.0, 3.0, 1.0, 1.0], "its_dips_relaxed": [{"minimum_eV": 0.27, "height_A": -1.39, "nearest_neighbours_A": {"Se": [2.43], "Mo": [2.43, 2.48, 2.54]}}, {"minimum_eV": 0.75, "height_A": -1.98, "nearest_neighbours_A": {"Se": [2.47], "Mo": [2.5, 2.5, 2.69]}}]}, {"minimum_eV": 0.0, "height_A": -1.28, "nearest_neighbours_A": {"Se": [2.41, 2.47, 2.53], "Mo": [2.44, 2.45, 2.62, 2.95]}}], "crosses_this_far_from_the_axis_A": 2.8, "higher_paths_tops_eV": [1.63]}, "structures": {"about": "Cartesian positions in Å, from r²SCAN+rVV10, of the guest and of 24 of the sheet's atoms about its way.", "cell": [[14.866, 8.583, 0.0], [-14.866, 8.583, 0.0], [0.0, 0.0, 17.0]], "empty": ["Mo 4.09 -3.28 0.00", "Mo 2.14 -0.85 0.00", "Se 3.93 -1.35 1.68", "Se 3.93 -1.35 -1.68", "Se -3.90 1.49 1.64", "Se -3.90 1.49 -1.64", "Mo -0.38 -0.86 0.00", "Mo -2.23 2.57 0.00", "Se -2.41 4.35 -1.70", "Mo 0.11 2.32 0.00", "Se 0.83 0.56 1.72", "Se 0.83 0.56 -1.72", "Se 0.81 4.11 1.64", "Se 0.81 4.11 -1.64", "Mo 4.16 2.47 0.00", "Mo -2.32 -3.28 0.00", "Se -0.70 -4.23 1.68", "Se -0.70 -4.23 -1.68", "Mo 0.88 -3.24 0.00", "Se 2.47 -4.24 1.67", "Se 2.47 -4.24 -1.67", "Mo -3.90 -0.42 0.00", "Se -2.21 -1.35 1.67", "Se -2.21 -1.35 -1.67"], "landing_from_above": ["Co -1.54 0.78 1.32", "Mo 4.09 -3.28 0.00", "Mo 2.11 -0.90 0.00", "Se 3.94 -1.33 1.66", "Se 3.92 -1.34 -1.67", "Se -3.92 1.50 1.74", "Se -3.92 1.51 -1.59", "Mo -0.39 -0.93 -0.01", "Mo -2.35 2.69 0.04", "Se -2.42 4.41 -1.73", "Mo 0.11 2.37 0.05", "Se 0.88 0.57 1.76", "Se 0.81 0.55 -1.67", "Se 0.80 4.13 1.66", "Se 0.78 4.09 -1.65", "Mo 4.34 2.52 -0.03", "Mo -2.32 -3.32 -0.01", "Se -0.69 -4.27 1.67", "Se -0.69 -4.26 -1.68", "Mo 0.90 -3.28 0.00", "Se 2.49 -4.25 1.67", "Se 2.49 -4.24 -1.68", "Mo -3.91 -0.43 0.05", "Se -2.26 -1.48 1.76", "Se -2.23 -1.39 -1.67"], "deepest_minimum": ["Co 1.85 -1.68 1.24", "Mo 4.07 -3.17 0.06", "Mo 2.83 0.34 0.04", "Se 4.16 -1.19 1.76", "Se 4.02 -1.19 -1.60", "Se -3.90 1.47 1.63", "Se -3.90 1.47 -1.64", "Mo -0.35 -1.03 0.06", "Mo -2.21 2.55 0.00", "Se -2.42 4.32 -1.71", "Mo 0.15 2.30 0.01", "Se 0.82 0.53 1.80", "Se 0.88 0.51 -1.65", "Se 0.78 4.12 1.65", "Se 0.78 4.10 -1.65", "Mo 4.24 2.22 -0.02", "Mo -2.40 -3.33 0.00", "Se -0.86 -4.34 1.71", "Se -0.85 -4.29 -1.75", "Mo 0.61 -3.36 0.02", "Se 2.41 -4.13 1.73", "Se 2.42 -4.14 -1.61", "Mo -3.91 -0.43 -0.01", "Se -2.23 -1.40 1.66", "Se -2.18 -1.39 -1.65"], "top_of_the_path": ["Co 0.29 -0.29 1.79", "Mo 4.09 -3.30 0.01", "Mo 2.23 -0.70 0.00", "Se 4.00 -1.42 1.68", "Se 3.98 -1.38 -1.65", "Se -3.91 1.45 1.62", "Se -3.91 1.50 -1.64", "Mo -0.33 -0.87 -0.42", "Mo -2.18 2.50 0.04", "Se -2.41 4.30 -1.66", "Mo 0.26 2.35 0.04", "Se 2.10 1.30 1.63", "Se 1.06 0.71 -1.82", "Se 0.73 4.20 1.70", "Se 0.76 4.15 -1.61", "Mo 4.03 2.34 0.11", "Mo -2.34 -3.27 -0.05", "Se -0.74 -4.21 1.65", "Se -0.72 -4.23 -1.68", "Mo 0.83 -3.19 -0.01", "Se 2.44 -4.22 1.67", "Se 2.44 -4.22 -1.65", "Mo -3.94 -0.44 -0.07", "Se -2.04 -1.23 1.48", "Se -2.33 -1.41 -1.86"]}, "notes_on_the_results": {"doubts": ["The highest band stopped early, with forces of up to 0.08 eV/Å, though its top had settled."]}, "run_times": ["relaxation with r²SCAN+rVV10 in our DFT code (3 atoms): 7 s on 8 vCPUs (AMD EPYC).", "starting structures, relaxed by the learned potential PET-MAD-S 1.6 (77 atoms): 75 s on 4 vCPUs (AMD EPYC).", "r²SCAN+rVV10 relaxations in our DFT code, with searches for lower electronic states, 32 runs (77 to 78 atoms): 185 to 1,465 s each on 16 vCPUs (AMD EPYC, Intel Xeon).", "a search for resting places and paths, by the learned potential PET-MAD-S 1.6 (78 atoms): 1,758 s on 8 vCPUs (AMD EPYC).", "r²SCAN+rVV10 climbing elastic band in our DFT code, with a search for lower electronic states at its top, 4 runs (78 atoms): 3,356 to 9,323 s each on 16 vCPUs (AMD EPYC, Intel Xeon).", "single points in our DFT code, with searches for lower electronic states, by r²SCAN+rVV10, rev-vdW-DF2, RPBE, 5 runs (1 to 78 atoms): 174 to 1,863 s each on 16 vCPUs (AMD EPYC).", "HSE06+rVV10 single point in our DFT code, started from r²SCAN+rVV10's, with searches for lower electronic states, 3 runs (1 to 78 atoms): 36 to 151 s each on one H200.", "HSE06+rVV10 single point in our DFT code, started from r²SCAN+rVV10's, with searches for lower electronic states (78 atoms): 104 s on one H100.", "single points in our DFT code, with searches for lower electronic states, by r²SCAN+rVV10 (77 atoms): 316 s on 16 vCPUs (AMD EPYC).", "HSE06+rVV10 single point in our DFT code, started from r²SCAN+rVV10's, with searches for lower electronic states (77 atoms): 5,116 s on 16 vCPUs (AMD EPYC).", "r²SCAN+rVV10 relaxation of the solid metal in our DFT code (2 atoms): 12 s on 8 vCPUs (AMD EPYC)."]}